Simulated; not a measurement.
{"formula": "Cs3NbPoS3", "space_group": "R3m", "property": "relaxed structure and formation energy", "method": {"name": "r²SCAN+rVV10", "program": "our DFT code", "known_error": "On compounds with a large volume per atom in our tests, it missed measured formation enthalpies by 0.06 eV per atom and volumes by 1.7% on average."}, "notes": ["A learned potential took the relaxation's first steps, and DFT finished it. No distortion of lower symmetry was looked for, except any that an order of spins or orbitals brings, so the crystal may be unstable against one.", "The values with spin–orbit coupling rest on a further run, with no atom moved. All the others leave it out. In our tests on six compounds, our DFT code and VASP differed by 0.01 eV per atom on average in the coupling's effect on the formation energy.", "The hull is built from a list of measured and predicted phases of these elements, in the same method. Most of those were relaxed by a learned potential and then loosely by DFT, which in a few left the potential's cell as it was.", "In our tests the cohesive energies of 22 transition metals missed by 0.4 eV per atom on average, and a compound carries its elements' errors in proportion.", "Without spin–orbit coupling, which lowers free atoms of Tl, Pb, Bi and Po, the cohesive energy is too high.", "The density takes Po's mass number as 209.", "Our list of phases has no other structure of this formula, so none was compared.", "Nearly all the compounds of Po from which the hull is built are copies of like elements' compounds, so a missing competing phase is likelier than usual.", "Polonium has no stable isotope, so this crystal is radioactive.", "Without spin–orbit coupling, the gap in r²SCAN+rVV10 of a compound of Pb, Bi or Po can be far wider than the real one, as it is in PbTe and Bi₂Te₃.", "With spin–orbit coupling a gap in r²SCAN+rVV10 is usually too narrow, so it needn't be nearer the real one than the gap without."], "values": {"formation_energy_eV_per_atom": -1.286, "energy_above_hull_meV_per_atom": 86, "cohesive_energy_eV_per_atom": 3.88, "band_gap_eV": 2.35, "gap_is_direct": false, "least_direct_gap_eV": 2.44, "density_g_per_cm3": 4.18, "volume_Å3_per_atom": 39.58, "magnetic_order": "none", "formation_energy_with_spin_orbit_eV_per_atom": -1.265, "band_gap_with_spin_orbit_eV": 1.92, "least_direct_gap_with_spin_orbit_eV": 2.0, "dimensions_of_bonding": 3, "is_polar": true, "nearest_neighbours_Å": {"Nb–S": 2.27, "Nb–Po": 2.76, "Cs–S": 3.53}, "neighbours": {"Cs": "5 S (2 at 3.53, 1 at 3.59 and 2 at 4.14 Å) and 2 Po at 3.73 and 3.82 Å", "Nb": "3 S at 2.27 Å and 1 Po at 2.76 Å [NbS₃, with angles of 109°]", "Po": "1 Nb at 2.76 Å", "S": "1 Nb at 2.27 Å and 5 Cs (2 at 3.53, 1 at 3.59 and 2 at 4.14 Å)"}, "lowest_mixture_of_other_formulas": [{"formula": "Cs3NbS4", "space_group": "Pnma", "share_of_atoms": 0.5, "formation_energy_eV_per_atom": -1.522, "structure_is_from": "Alexandria"}, {"formula": "CsNb2S4", "space_group": "Pbcm", "share_of_atoms": 0.219, "formation_energy_eV_per_atom": -1.47, "structure_is_by_analogy": true}, {"formula": "CsPo", "space_group": "Pbam", "share_of_atoms": 0.156, "formation_energy_eV_per_atom": -0.966, "structure_is_by_analogy": true}, {"formula": "Cs5Po3", "space_group": "I4/m", "share_of_atoms": 0.125, "formation_energy_eV_per_atom": -1.105, "structure_is_by_analogy": true}], "energy_above_that_mixture_meV_per_atom": 86}, "structure": {"cell": {"a": 11.386, "c": 8.463}, "sites": [["Cs", "9b", 0.145, 0.855, 0], ["Nb", "3a", 0, 0, 0.6252], ["Po", "3a", 0, 0, 0.2989], ["S", "9b", 0.225, 0.775, 0.3813]], "relaxed_in": "r²SCAN+rVV10", "before_relaxation": {"source": "a guess, made by putting other elements into another crystal's structure, with its cell estimated from like compounds, by learned potentials and a fit to DFT's volumes", "space_group": "R3m", "cell": {"a": 11.882, "c": 8.162}, "sites": [["Cs", "9b", 0.149, 0.851, 0], ["Nb", "3a", 0, 0, 0.6276], ["Po", "3a", 0, 0, 0.2931], ["S", "9b", 0.2294, 0.7706, 0.388]]}}, "notes_on_the_results": {"notes": ["The formation energy is relative to bcc Cs, bcc Nb, simple cubic Po and orthorhombic S₈.", "The relaxed crystal is itself among the listed phases, one built by analogy with a form of Cs₃NbTeS₃.", "No moments survive from a start with parallel spins.", "The band gap is indirect, from Γ to the zone-boundary point k = (0, 1, 0.5). The least direct gap lies at the zone-boundary point k = (0, 1, 0.5). Here k is in the reciprocal axes of the conventional cell."]}, "run_times": {"relaxation_and_ground_state": ["The learned potential PET-MAD, first guess at the structure, which DFT may not use (8 atoms): 10 s on 4 vCPUs (Intel Xeon).", "Our DFT code, r²SCAN+rVV10 single point, 2 runs (8 atoms): 20 s (3×3×3 k-mesh) and 47 s (28 k-points, spin-polarised) on 4 vCPUs (Intel Xeon).", "Our DFT code, r²SCAN+rVV10 relaxation (8 atoms, 28 k-points, 12 steps): 3.1 min on 4 vCPUs (Intel Xeon).", "Our DFT code, r²SCAN+rVV10 relaxation (8 atoms, 175 k-points, 2 steps): 25 s on 16 vCPUs (Intel Xeon).", "Our DFT code, r²SCAN+rVV10 single point with band energies, 3 runs (8 atoms, 28 k-points): from 20 s (bands at 7 k-points) to 32 s (bands at 24 k-points) on 4 vCPUs (Intel Xeon), summing to 82 s.", "Our DFT code, r²SCAN+rVV10+SOC single point with band energies, 2 runs (8 atoms, 3×3×3 k-mesh): 26 s (bands at 10 k-points) and 81 s (with a search for the band edges over many further k-points) on 16 vCPUs (Intel Xeon).", "Together these used 58 vCPU-minutes."]}}